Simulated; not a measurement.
{"formula": "CuSc2InS4", "space_group": "Cmcm", "property": "Bader charges", "method": {"name": "r²SCAN, with Bader's analysis of the density", "program": "our DFT code", "known_error": "In our tests on over 100 crystals, our DFT code's and VASP's mean charges of an element differed by 0.01 e in the median, and by about 0.3 e at most, in perchlorates, where our DFT code's match a calculation with all the electrons."}, "notes": ["Sites are numbered by element in the order of the structure's list, and are given only where an element's atoms differ by 0.05 e or more.", "A Bader charge is not an oxidation state: in a salt it's usually smaller, and in an alloy it also counts how the atoms share the space.", "Our own script averages the atoms' charges, and gives any maximum of the density on a bond between two like atoms of a non-metal or metalloid to those atoms.", "The remaining notes are on the crystal's structure and ground state.", "r²SCAN puts Cu's and Ag's filled d levels too high, so such a compound's gap is typically 0.6 to 1.1 eV too narrow, and can close."], "values": {"mean_charges_e": {"Cu": 0.48, "Sc": 1.86, "In": 0.75, "S": -1.24}, "charges_of_unlike_sites_e": {"S1": -1.35, "S2": -1.16, "S3": -1.22}, "mean_basin_volumes_Å3": {"Cu": 12.1, "Sc": 10.5, "In": 24.1, "S": 26.0}}, "structure": {"cell": {"a": 3.753, "b": 12.985, "c": 13.232}, "sites": [["Cu", "4c", 0, 0.1678, 0.25], ["Sc", "8f", 0, 0.3671, 0.5633], ["In", "4c", 0, 0.8912, 0.25], ["S", "4a", 0, 0, 0], ["S", "4c", 0, 0.5671, 0.25], ["S", "8f", 0, 0.2609, 0.105]], "relaxed_in": "r²SCAN", "starting_structure": "a calculated one from the Alexandria database"}, "ground_state": {"method": "r²SCAN", "program": "our DFT code", "energy_above_hull_meV_per_atom": 77, "magnetic_order": "none"}, "run_times": {"this_property": ["Our DFT code, r²SCAN single point with Bader charges (16 atoms, 180 k-points): 34 s on 4 vCPUs (AMD EPYC)."]}}